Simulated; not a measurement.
{"formula": "Ag2GeF6", "space_group": "P2_1/c", "property": "band gap", "method": {"name": "HSE06, without phonons or spin–orbit coupling, but for the values that name the coupling", "program": "dft", "known_error": "In our tests on 80 compounds of Cu or Ag, HSE06 missed the measured gap by 0.35 eV on average, and was usually too narrow."}, "notes": ["HSE06's band edges were sought on its k-mesh, at points where the ground state's bands lie at or near their edges, and where its own levels pointed to a narrower gap. So a place that symmetry doesn't fix is usually taken from those bands, and is only rough.", "The change that spin–orbit coupling makes to the gap is from HSE06 made self-consistent with it.", "Coordinates of k are in the reciprocal axes of the conventional cell."], "caution": "The crystal's structure or ground state is in some doubt; see the notes after the results.", "structure": {"cell": {"a": 5.421, "b": 7.122, "c": 7.275, "beta": 121.33}, "sites": [["Ag", "4e", 0.2906, 0.061, 0.6703], ["Ge", "2a", 0, 0, 0], ["F", "4e", 0.2015, 0.716, 0.5627], ["F", "4e", 0.1409, 0.0374, 0.2821], ["F", "4e", 0.308, 0.1254, 1.0257]], "relaxed_in": "r²SCAN", "starting_structure": "a calculated one from the Alexandria database"}, "values": {"band_gap_eV": 3.97, "gap_type": "indirect, but nearly direct", "valence_top_at": "near k = (0.26, 0, −0.2)", "conduction_bottom_at": "Γ", "least_direct_gap_eV": 3.99, "least_direct_gap_at": "Γ", "band_gap_with_spin_orbit_eV": 3.85, "gap_type_with_spin_orbit": "direct", "valence_top_with_spin_orbit_at": "Γ", "least_direct_gap_with_spin_orbit_eV": 3.85}, "ground_state": {"method": "r²SCAN", "program": "dft", "energy_above_hull_meV_per_atom": 0, "band_gap_eV": 2.42, "magnetic_order": "none"}, "notes_on_the_results": {"notes": ["At their nearest, the two edges' k-points lie 0.30 Å⁻¹ apart.", "The remaining notes are on the crystal's structure and ground state.", "The crystal's relaxation moved far from the starting structure."]}, "run_times": {"this_property": ["HSE06 single point with band energies, 2 runs (18 atoms, bands at 6 k-points): 17 s (24 k-points) and 23 s (40 k-points) on 16 vCPUs (AMD EPYC).", "r²SCAN+SOC single point with band energies (18 atoms, 24 k-points, with a search for the band edges over many further k-points): 14 s on 16 vCPUs (AMD EPYC).", "HSE06+SOC single point with band energies (18 atoms, 24 k-points, bands at 2 k-points): 78 s on 32 vCPUs (AMD EPYC).", "Together these used 56 vCPU-minutes."]}}